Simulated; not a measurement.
{"formula": "Os", "space_group": "P6_3/mmc", "property": "relaxed structure and ground state", "method": {"name": "revPBE", "program": "dft", "in_general": "The crystal is relaxed with density functional theory in a plane-wave PAW code, using revPBE, a GGA functional, with spin. DFT starts from a learned potential's guess (PET-MAD or PET-OMat) where that lies near the starting structure, and from the starting structure too where the guess goes far. A few collinear magnetic orders are tried wherever a moment survives, and the relaxation keeps the starting symmetry unless such an order lowers it. All this is at 0 K, for perfectly ordered crystals, without zero-point energy, spin–orbit coupling, a Hubbard U or long-range dispersion forces."}, "structure": {"cell": {"a": 2.761, "c": 4.356}, "sites": [["Os", "2c", "1/3", "2/3", 0.25]], "relaxed_in": "revPBE", "starting_structure": "a measured one from the Crystallography Open Database", "before_relaxation": {"space_group": "P6_3/mmc", "cell": {"a": 2.734, "c": 4.32}, "sites": [["Os", "2c", "1/3", "2/3", 0.25]]}}, "values": {"volume_Å3_per_atom": 14.38, "density_g_per_cm3": 21.97, "formation_energy_eV_per_atom": 0.0, "band_gap_eV": 0.0, "magnetic_order": "none"}, "measured": ["Measured at an unlisted temperature: a = 2.734 Å and c = 4.320 Å (Zapiski Vserossijskogo Mineralogicheskogo Obshchestva 127, 41, 1998; COD 9017843). The relaxed volume is 2.8% larger."], "notes_on_the_results": {"notes": ["Relaxed Os: space group P6_3/mmc, 2 atoms in the primitive cell, 14.38 Å³ per atom, 21.97 g/cm³", "Neighbours: Os has 12 Os (6 at 2.70 and 6 at 2.76 Å) [anticuboctahedron].", "Formation energy: 0.000 eV per atom, from hcp Os (space group P6_3/mmc).", "Magnetism: no moments. No lower state came from starting with parallel spins.", "Band gap (revPBE): none, so it is a metal. The density of states at the Fermi level, averaged over about 0.1 eV, is 0.63 per eV per atom."]}, "run_times": {"this_calculation": ["revPBE single point, 3 runs (2 atoms): from 2 s (2,250 k-points, light settings) to 7 s (2,250 k-points, spin-polarised, light settings) on 4 vCPUs (Intel Xeon), summing to 12 s.", "revPBE relaxation, 2 runs (2 atoms): 21 s (3,888 k-points, 6 steps) and 24 s (8,640 k-points, 4 steps) on 4 vCPUs (Intel Xeon).", "revPBE single point with band energies (2 atoms, 1,764 k-points, bands at 502 k-points): 7 s on 4 vCPUs (Intel Xeon).", "Together these used 4.3 vCPU-minutes."]}}